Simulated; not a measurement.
{"formula": "Cu2HgGeS4", "space_group": "I-42m", "property": "core-level shift in X-ray photoemission", "of": {"line": "Hg 4f", "reference": "mercury, in space group 166"}, "method": {"name": "r²SCAN without spin–orbit coupling, with a core electron taken out of one atom in a supercell of 64 atoms, and the valence electrons relaxed (ΔSCF). Our own script subtracts the reference crystal's result", "program": "VASP 6.6.1, with our DFT code and pydefect 0.10.1 for a charged supercell's images", "known_error": "In our tests on 31 lines of mostly covalent crystals with a gap and no oxygen or halogen, it missed the measured shifts by 0.3 eV on average, usually too high, and by about 0.9 in diamond, AlN and ZnS, while in ionic oxides most shifts were about 1 eV too high."}, "notes": ["The hole leaves the supercell charged. The screening part includes a correction of +0.18 eV for its periodic images, with the electrons' permittivity of 10.4 to 10.8 that our DFT code gives in r²SCAN.", "Counted from the valence band's top, as the known error's measurements of such crystals are too, a shift tells as much of that top as of the atom's charge. Counted from the Fermi level, as most spectra are, the line would lie higher by up to that top's real distance from the conduction band. The top is r²SCAN's, whose error differs between kinds of state, so a small shift between two crystals with unlike tops may be the functional's.", "A positive shift is a higher binding energy than the reference's. The initial-state part is from the level's depth in the ground state, and the screening part is positive where the hole is screened less well than in the reference. Satellites, vibrations and surfaces are left out.", "The level's depth is from the crystal's own cell, and the screening part from two runs of the supercell with the same settings, with the hole and without. There the hole's atom is a species of its own, and the others may have softer PAW files.", "The reference was calculated at its measured structure.", "The remaining notes are on the crystal's structure and ground state.", "The ground state's two gaps alone don't show whether spin–orbit coupling has inverted the bands.", "r²SCAN puts Cu's and Ag's filled d levels too high, so such a compound's gap is typically 0.6 to 1.1 eV too narrow, and can close."], "values": {"binding_energy_from_the_valence_band_top_eV": 100.16, "binding_energy_shift_eV": 0.26, "initial_state_part_eV": -0.24, "screening_part_eV": 0.5, "counted_from": "the valence band's top", "reference_counted_from": "the Fermi level"}, "structure": {"cell": {"a": 5.507, "c": 10.492}, "sites": [["Cu", "4d", 0, 0.5, 0.25], ["Hg", "2a", 0, 0, 0], ["Ge", "2b", 0, 0, 0.5], ["S", "8i", 0.2251, 0.2251, 0.365]], "relaxed_in": "r²SCAN", "starting_structure": "a measured one from the Crystallography Open Database"}, "ground_state": {"method": "r²SCAN", "program": "our DFT code", "energy_above_hull_meV_per_atom": 0, "magnetic_order": "none"}, "run_times": {"this_property": ["Our DFT code, r²SCAN DFPT permittivity and Born charges with their ground state (8 atoms, 200 k-points, 10×10×10 k-mesh for the density and further k-points of its own for the field's response): 38 s on 16 vCPUs (AMD EPYC).", "pydefect, image-charge correction: 2 s on 4 vCPUs (Intel Xeon).", "Its runs, timed or not, include those on its reference."]}}